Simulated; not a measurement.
{"material": "amorphous Ge₄₀Sb₂₆Se₂₀Te₁₄", "family": "selector and phase-change alloys", "design": {"base": "Ge", "second": "Te", "second_percent": 14, "third": "Se", "third_percent": 20, "fourth": "Sb", "fourth_percent": 26}, "nominal_atomic_percent": {"Ge": 40.0, "Sb": 26.0, "Se": 20.0, "Te": 14.0}, "method": "One cell of this glass, which learned potentials quenched from the melt and DFT then relaxed. One cell's values scatter about the glass's. The melts were cooled under a load, which was chosen to bring six trial glasses near their measured densities. So fast a quench leaves more disorder than a real glass has, and the composition may really crystallise or unmix. VASP then calculated the cells in r²SCAN+rVV10 at one k-point, without spin. A learned potential proposes how the ions follow a strain or a field, and directions in which it slides are pinned. That can leave one cell's modulus a fifth too high. The moduli are Voigt's averages, an upper bound. Neighbours are counted within 0.4 Å of the sum of their covalent radii but not across four-membered rings, and their means are over the atoms. The mean bond length averages each kind of bond's median. The formation energy is from the elements' crystals and molecules, with no correction. The electrons' responses are plain r²SCAN's. The spectrum is of independent electrons on a finer mesh, with the empty bands raised by HSE06's shift. Tauc's line is fitted where α is 100,000 to 400,000 per cm. The index is at 1550 nm, from that spectrum alone. The index leaves out the defects' absorption, below the Tauc gap or under 0.25 eV in r²SCAN. A nearly gapless cell's index can be a fifth from the others'.", "check_against_measurements": {"summary": "Against measurements on chalcogenide films and glasses, this method's mean error, and its root-mean-square error in a change, were: density 3% low and 4% (32 cases, and 1 with no value); Young's modulus 14% low and 20% (32 cases); index 7% high and 11% (18 cases); dielectric constant κ 4% high and 24% (8 cases, and 2 with no value); Tauc gap 22% low and 29% (27 cases). Over amorphous materials of all sorts, they were 1% high and 2% for 50 bond lengths, and 1% high and 13% for 53 coordination numbers. Between like materials the Tauc gap did no better than predicting no change. There were too few cases to judge dielectric constant κ. No formation energy or thermal conductivity was compared.", "properties": {"density": {"bar": "met", "least_change_taken_as_resolved": "10%"}, "Young's modulus": {"bar": "missed, with an error in a change of 20%, against a bar of 13% and 44% for predicting no change", "least_change_taken_as_resolved": "22%"}, "refractive index": {"bar": "missed, with an error in a change of 11%, against a bar of 3.5% and 22% for predicting no change", "least_change_taken_as_resolved": "13%"}, "mean bond length": {"bar": "missed, with an error in a change of 2.7% among films, against a bar of 2% and 22% for predicting no change", "least_change_taken_as_resolved": "4%"}, "mean coordination number": {"bar": "missed, with an error in a change of 13% (15% among films), against a bar of 10% and 69% for predicting no change", "least_change_taken_as_resolved": "17%"}}, "failed": {"Tauc gap, between like materials": "an error in a change of 29%, against a bar of 9% and 24% for predicting no change"}}, "atoms_in_the_cell": {"Ge": 40, "Sb": 26, "Se": 20, "Te": 14}, "density_g_per_cm3": 5.425, "youngs_modulus_gpa": 36.478, "mean_coordination": 3.14, "mean_bond_length_angstrom": 2.634, "formation_energy_ev_per_atom": 0.029, "refractive_index": 4.912, "bulk_modulus_gpa": 26.927, "shear_modulus_gpa": 14.314, "hse06_gap_between_levels_at_gamma_ev": 0.76, "failures": ["It gave no response to a field. Its ε∞ was very uneven or far too large, as a level in the gap can make it, and is left out."], "structure_from_the_learned_potential": {"cubic_cell_side_angstrom": 14.219, "positions_angstrom": {"Ge": [[7.229, 11.529, 2.333], [14.17, 4.761, 8.573], [9.97, 13.646, 7.457], [4.596, 5.656, 12.45], [0.499, 11.265, 13.81], [1.703, 4.21, 0.482], [14.002, 0.629, 1.988], [7.137, 0.495, 14.024], [1.773, 10.367, 3.367], [12.153, 4.385, 9.943], [3.756, 5.999, 6.309], [0.686, 6.156, 4.182], [1.925, 12.435, 6.95], [5.197, 0.537, 4.646], [12.774, 5.04, 4.447], [11.773, 1.95, 10.26], [1.181, 12.489, 4.552], [3.45, 13.44, 1.337], [9.063, 7.768, 12.709], [13.302, 3.75, 6.469], [3.058, 0.11, 8.215], [1.464, 6.308, 1.812], [9.09, 10.238, 5.38], [13.79, 7.742, 1.188], [4.278, 8.881, 10.448], [4.939, 5.169, 2.343], [8.3, 13.918, 5.614], [6.727, 10.126, 6.267], [4.925, 7.635, 13.875], [2.881, 10.211, 7.4], [8.858, 11.133, 9.644], [10.946, 6.502, 5.259], [11.032, 9.428, 12.769], [11.821, 1.045, 7.869], [0.149, 7.146, 8.096], [6.414, 1.24, 8.045], [7.347, 6.831, 4.732], [7.64, 10.701, 13.916], [8.129, 8.775, 3.209], [4.299, 4.825, 8.611]], "Sb": [[12.197, 0.807, 3.978], [2.781, 10.853, 0.938], [5.6, 6.607, 10.167], [14.114, 10.678, 10.423], [11.313, 6.649, 1.295], [7.415, 7.68, 0.697], [0.08, 8.314, 5.694], [4.4, 2.122, 11.377], [13.599, 2.801, 0.503], [10.854, 13.516, 13.31], [1.833, 8.813, 9.394], [5.983, 3.482, 13.386], [1.919, 5.555, 12.355], [12.851, 12.588, 1.032], [13.736, 8.856, 12.987], [10.161, 7.458, 7.666], [3.953, 2.854, 1.195], [9.829, 3.967, 13.008], [2.084, 3.804, 9.939], [9.732, 4.78, 8.839], [14.003, 1.217, 6.201], [11.605, 3.938, 2.358], [2.924, 8.672, 5.2], [4.726, 10.052, 12.833], [2.102, 0.462, 3.346], [3.807, 7.578, 2.053]], "Se": [[9.088, 12.286, 3.972], [5.544, 5.094, 4.741], [7.47, 12.746, 12.617], [7.26, 5.207, 1.549], [8.65, 5.752, 11.443], [8.736, 13.706, 9.445], [10.934, 11.133, 11.049], [13.764, 9.559, 2.784], [10.657, 8.116, 3.44], [6.096, 3.428, 9.564], [7.553, 9.33, 11.647], [9.516, 2.134, 11.17], [6.172, 13.114, 6.347], [9.006, 5.136, 5.029], [10.052, 10.437, 0.486], [2.008, 4.532, 5.341], [1.625, 12.037, 11.827], [6.665, 7.73, 6.834], [10.886, 3.109, 6.898], [5.877, 13.73, 1.86]], "Te": [[1.059, 1.11, 9.578], [13.921, 12.551, 8.319], [12.313, 8.134, 9.343], [12.783, 12.362, 4.684], [12.383, 5.156, 12.408], [7.552, 1.948, 4.666], [13.046, 0.616, 12.059], [5.21, 10.632, 8.618], [4.039, 2.016, 6.742], [5.0, 13.884, 10.007], [2.734, 0.615, 13.48], [5.416, 10.32, 3.909], [10.66, 11.112, 7.378], [9.525, 0.869, 1.06]]}}, "structure_relaxed_by_dft": {"cubic_cell_side_angstrom": 14.242, "positions_angstrom": {"Ge": [[7.182, 11.832, 2.001], [14.166, 4.815, 8.475], [10.11, 13.576, 7.424], [4.545, 5.86, 12.601], [0.449, 11.314, 13.652], [1.682, 4.337, 0.537], [14.029, 0.635, 1.937], [7.251, 0.613, 13.601], [1.687, 9.964, 3.287], [12.208, 4.363, 9.889], [3.803, 5.773, 6.409], [0.776, 6.21, 4.207], [2.045, 12.081, 6.895], [5.266, 0.203, 4.708], [12.869, 5.108, 4.523], [11.949, 1.907, 10.244], [1.366, 12.243, 4.427], [3.421, 13.563, 1.133], [9.143, 7.638, 12.693], [13.28, 3.687, 6.466], [3.072, 14.107, 8.239], [1.465, 6.437, 1.821], [8.518, 10.435, 5.351], [13.758, 7.845, 1.157], [4.138, 9.053, 10.895], [5.02, 5.154, 2.449], [8.504, 13.965, 5.551], [6.118, 10.577, 6.09], [5.14, 7.692, 14.191], [3.03, 9.953, 7.76], [8.675, 11.42, 9.99], [10.998, 6.477, 5.448], [11.05, 9.364, 12.721], [12.002, 0.924, 7.847], [0.058, 7.228, 8.054], [6.365, 1.489, 8.097], [7.394, 6.858, 5.073], [7.751, 10.752, 13.795], [8.221, 8.691, 3.495], [4.079, 5.099, 8.841]], "Sb": [[12.242, 0.703, 3.966], [2.647, 10.989, 0.901], [5.526, 6.867, 10.31], [14.147, 10.768, 10.355], [11.252, 6.718, 1.449], [7.736, 7.524, 0.849], [0.613, 8.422, 5.685], [4.227, 2.19, 11.424], [13.602, 2.944, 0.589], [10.806, 13.541, 13.053], [1.723, 8.671, 9.677], [5.852, 3.613, 13.389], [1.861, 5.813, 12.553], [12.786, 12.688, 0.827], [13.757, 8.812, 12.896], [10.073, 7.377, 7.783], [3.911, 2.96, 1.224], [9.923, 3.984, 12.988], [1.926, 3.856, 10.057], [9.735, 4.621, 8.846], [14.103, 1.203, 6.14], [11.623, 4.0, 2.479], [3.531, 8.356, 5.706], [4.761, 10.186, 13.315], [2.125, 0.334, 3.299], [3.866, 7.561, 2.253]], "Se": [[9.056, 12.325, 3.856], [5.659, 5.043, 4.86], [7.681, 12.71, 12.325], [7.343, 5.068, 1.653], [8.612, 5.656, 11.391], [8.906, 13.91, 9.428], [10.921, 11.119, 11.022], [13.584, 9.825, 2.484], [10.671, 8.179, 3.689], [5.98, 3.692, 9.378], [7.604, 9.19, 11.701], [9.658, 2.113, 11.137], [6.464, 13.142, 6.576], [9.042, 5.11, 5.234], [10.128, 10.413, 0.439], [2.066, 4.476, 5.302], [1.72, 12.041, 11.688], [6.56, 7.825, 7.032], [10.912, 2.979, 6.866], [5.888, 13.915, 1.373]], "Te": [[1.123, 1.081, 9.45], [13.828, 11.977, 7.819], [12.248, 8.227, 9.33], [12.934, 12.302, 4.663], [12.418, 5.24, 12.338], [7.494, 1.87, 4.598], [13.163, 0.504, 12.057], [5.173, 10.678, 9.052], [4.012, 1.77, 6.649], [5.065, 14.038, 10.111], [2.511, 0.772, 13.359], [5.25, 10.74, 3.479], [10.294, 10.918, 7.298], [9.431, 0.756, 0.917]]}}, "run_times": ["melt and quench on a learned NEP in LAMMPS, and an anneal on PET-MAD-S 1.6, 6 runs (100 atoms): 1,154 to 1,196 s each on 4 vCPUs (AMD EPYC).", "r²SCAN+rVV10 relaxation in VASP, 6 runs (100 atoms): 626 to 1,309 s each on 16 vCPUs (AMD EPYC).", "r²SCAN response to a field in VASP, 2 runs (100 atoms): 2,762 to 3,820 s each on 16 vCPUs (AMD EPYC).", "r²SCAN+rVV10 force constants in VASP, 2 runs (100 atoms): 742 to 815 s each on 16 vCPUs (AMD EPYC, Intel Xeon).", "r²SCAN+rVV10 elastic constants in VASP, 6 runs (100 atoms): 790 to 1,164 s each on 16 vCPUs (AMD EPYC).", "HSE06 levels in VASP, 4 runs (100 atoms): 205 to 372 s each on 16 vCPUs (AMD EPYC).", "r²SCAN optical spectrum in VASP, 4 runs (100 atoms): 532 to 646 s each on 16 vCPUs (AMD EPYC).", "r²SCAN response to a field in VASP, with no result, 2 runs: 235 to 7,493 s each on 16 vCPUs (AMD EPYC)."]}